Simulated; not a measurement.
{"formula": "MoTe2", "space_group": "P6_3/mmc", "property": "core-level binding energy in X-ray photoemission", "of": {"line": "Te 3d5/2"}, "method": {"name": "HSE06 without the valence electrons' spin–orbit coupling, with a core electron taken out of one atom in a supercell of 54 atoms, and the valence electrons relaxed (ΔSCF)", "program": "dft", "known_error": "In our tests without moments, this calculation in HSE06 put 15 measured lines of elements past Ti too low by 0.4 to 2.8 eV, so only differences between one element's crystals should be set against measurements."}, "notes": ["The hole leaves the supercell charged. The DFT code adds 0.10 eV for its periodic images, with the electrons' permittivity of 8.7 to 18.8 that it gives in r²SCAN.", "Counted from the valence band's top, an energy tells as much of that top as of the atom's charge, and a spectrum that is counted from the Fermi level would lie higher.", "If the valence band's top is mainly of the p states of Te, spin–orbit coupling would raise it, and the energy with it, by tenths of an eV.", "The energies are the calculation's own, with no measured line to set their scale. In the supercell, the DFT code's search for a lower state of the electrons was off. Satellites, vibrations and surfaces are left out.", "The remaining notes are on the crystal's structure and ground state.", "Without spin–orbit coupling, a narrow gap in r²SCAN+rVV10 of a compound of Sb, Te, Hg or Tl can be too wide as well as too narrow."], "values": {"binding_energy_from_the_valence_band_top_eV": 569.36, "counted_from": "the valence band's top"}, "structure": {"cell": {"a": 3.542, "c": 14.18}, "sites": [["Mo", "2c", "1/3", "2/3", 0.25], ["Te", "4f", "1/3", "2/3", 0.6234]], "relaxed_in": "r²SCAN+rVV10", "starting_structure": "a measured one from the Crystallography Open Database"}, "ground_state": {"method": "r²SCAN+rVV10", "program": "dft", "energy_above_hull_meV_per_atom": 0, "magnetic_order": "none"}, "notes_on_the_results": {"notes": ["The same calculation in plain r²SCAN gives 572.20 eV. Part of that difference is the core's own, and alike in all of the element's crystals."]}, "run_times": {"this_property": ["HSE06 single point (6 atoms, 72 k-points): 13 s on 16 vCPUs (AMD EPYC).", "r²SCAN DFPT permittivity and Born charges with their ground state (6 atoms, 300 k-points, 300-point k-mesh for the density and further k-points of its own for the field's response): 12 s on 16 vCPUs (AMD EPYC).", "pydefect, image-charge correction: 2 s on 4 vCPUs (AMD EPYC).", "HSE06 ΔSCF core-level binding energy from a ground state and a spin-polarised core-hole run (54 atoms, 2×2×2 k-mesh): 24 min on 32 vCPUs (AMD EPYC).", "r²SCAN+rVV10 single point (6 atoms, 72 k-points): 4 s on 4 vCPUs (AMD EPYC).", "r²SCAN single point (6 atoms, 72 k-points): 4 s on 4 vCPUs (AMD EPYC).", "r²SCAN ΔSCF core-level binding energy from a ground state and a spin-polarised core-hole run (54 atoms, 2×2×2 k-mesh): 89 s on 16 vCPUs (AMD EPYC).", "Together these used 13 vCPU-hours."]}}